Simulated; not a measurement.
{"formula": "MgTi3Ir4", "space_group": "R-3m", "property": "plasma frequency and Fermi velocity", "method": {"name": "r²SCAN", "program": "The DFT code and BoltzTraP2 26.3.1", "known_error": "In our tests on 28 metals, its plasma frequencies missed the measured ones by 13% in the median and were mostly too high, most of all in the magnets Fe and FeSn, at 1.7 and 2.6 times the measured."}, "notes": ["BoltzTraP2 interpolated the bands from 3818 irreducible k-points. The sums over the Fermi surface are at 300 K, without spin–orbit coupling. The plasma frequency is Drude's, unscreened. All electrons are taken to have one mean free path λ, which isn't calculated. Correlations that make electrons heavier are left out.", "These are the figures of the magnetic order that is given, and can change much with that order.", "The remaining notes are on the crystal's structure and ground state.", "The magnetic orders were compared without spin–orbit coupling, which is strong on Ir, and can change which is lowest."], "caution": "The crystal's structure or ground state is in some doubt; see the notes after the results.", "structure": {"cell": {"a": 4.386, "c": 21.456}, "sites": [["Mg", "3a", 0, 0, 0], ["Ti", "3b", 0, 0, 0.5], ["Ti", "6c", 0, 0, 0.2528], ["Ir", "6c", 0, 0, 0.1287], ["Ir", "6c", 0, 0, 0.3783]], "relaxed_in": "r²SCAN", "starting_structure": "a calculated one from the Alexandria database"}, "values": {"plasma_frequency_eV": 3.33, "rms_fermi_velocity_1e5_m_per_s": 2.95, "resistivity_times_mean_free_path_1e-16_ohm_m2": 14.4, "lowest_plasma_frequency_eV": 3.25, "highest_plasma_frequency_eV": 3.36, "resistivity_times_mean_free_path_along_best_axis_1e-16_ohm_m2": 14.1, "resistivity_times_mean_free_path_along_worst_axis_1e-16_ohm_m2": 15.0, "spin_polarisation_of_current_percent": 69}, "ground_state": {"method": "r²SCAN", "program": "dft", "energy_above_hull_meV_per_atom": 56, "magnetic_order": "ferromagnetic"}, "notes_on_the_results": {"notes": ["The plasma frequency is 3.36 eV in the ab plane and 3.25 along c, with a root mean square of 3.33.", "The resistivity times λ is 14.1 × 10⁻¹⁶ Ω m² in the ab plane and 15.0 along c, with a harmonic mean of 14.4.", "The mean plasma frequency is 3.06 eV for the majority spin and 1.31 eV for the minority spin, which add in squares. In these sums the two spins have 0.61 and 0.11 states per eV and atom, with root-mean-square velocities of 2.95 and 2.97 × 10⁵ m/s. With one relaxation time, the current's spin polarisation is 69%, in favour of the majority spin.", "The remaining notes are on the crystal's structure and ground state.", "DFT often gives a metal weak moments that the real one lacks, so this one's may not be real."]}, "run_times": {"this_property": ["r²SCAN single point with band energies, 15 runs (8 atoms, 864 k-points, spin-polarised): from 13 s (bands at 88 k-points) to 30 s (bands at 636 k-points) on 16 vCPUs (AMD EPYC), summing to 5.2 min.", "BoltzTraP2, band interpolation and Boltzmann transport, 4 runs (8 atoms, 12 bands): from 4 s (88 irreducible k-points) to 16 s (1,248 irreducible k-points) on 4 vCPUs (AMD EPYC), summing to 31 s.", "BoltzTraP2, band interpolation and Boltzmann transport (8 atoms, 12 bands, 3,818 irreducible k-points): 1.9 min on 32 vCPUs (AMD EPYC).", "Together these used 2.5 vCPU-hours."]}}